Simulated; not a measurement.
{"subject": "A step of wet etching: the B–O bond of B(OH)₂–OSi(OH)₃, attacked in water by acetic acid, with 3 further water molecules", "context": "The cluster is a free molecule that stands for one site of borosilicate glass, with no lattice to hold it. The etchant is met in etchants and developers with acetic acid. Clusters and etchants are crossed systematically, so this needn't be a workable etch, and one step's rate isn't a film's etch rate.", "cluster_smiles": "O[Si](O)(O)[O:2][B:1](O)O", "etchant_smiles": "[OH:3]C(C)=O", "numbered_atoms": "1 is the centre, 2 leaves it, and 3 or an atom like it attacks. Protons on N, O, S and halogens are free to move, so the names are of the starting forms.", "total_charge": 0, "method": {"search": "A learned potential (OrbMol-v2), with a correction for the solvent that we fitted to DFT, searched at random for the complexes, intermediates and saddles, with protons passing directly or by way of the other molecules. It kept only paths on which the named etchant breaks the named bond, though a water may bind the centre too, and which leave the cluster's other bonds whole. So an attack by another of the molecules, on another bond or on a capping group may be faster. Most of that search ran on a quicker network that we taught to copy the potential, which then refined the lowest. All structures are closed shells, so no path by way of radicals, or of the solid's own electrons and holes, was searched.", "structures_and_vibrations": "B3LYP-D4 in PySCF, in a C-PCM continuum of water with SMD's radii (but at least 2 Å for metals), then converged the lowest candidates, followed each saddle downhill to both its ends by relaxations in short steps, and gave the vibrations, by differences of its forces. Its basis is def2-SVP on H to F, and def2-TZVP on heavier atoms without the main groups' f functions, with diffuse functions on N, chalcogens and halogens. Every structure, vibration and energy here is from DFT or beyond. ", "energies": "Final energies are single points by PySCF, in the def2-TZVPD basis with density fitting, in SMD's continuum of water at 25 °C, with SMD18's radii for Br and I and at least 2 Å for each metal. Elements past Kr have def2's scalar-relativistic core potentials, and there is no other relativity, no spin–orbit coupling and no counterpoise correction. The second continuum is C-PCM, with 1.2 times the van der Waals radii (1.32 Å for H, and at least 2.4 Å for metals) and no surface tensions. The values in a vacuum are on the same structures. There most ions with two or more negative charges don't bind their last electrons, which only the basis holds in. CCSD(T) is a composite estimate of its basis limit in a vacuum, with ωB97M-V's solvation energy added: Hartree–Fock in quadruple zeta, MP2's correlation extrapolated from triple and quadruple zeta (both by PySCF), and Psi4's DLPNO-CCSD(T) less its local MP2 in triple zeta, with its normal cut-offs, but for a tight one on pairs and looser ones on triples. The bases are jun-cc-pV(n+d)Z for H, B to F and Al to Cl, cc-pwCVnZ for the d block, and aug-cc-pwCVnZ less its highest diffuse shell for the heavier p block, with core potentials from Cu on. The d block's outer cores and the heavier p block's d shells are correlated, and other cores are frozen. On 14 small reactions of ours, the local approximation was 0.014 eV (0.6% of their mean size) from canonical CCSD(T) on average, and at most 0.04 eV (3%), and bound every complex a little too weakly.", "charges_and_bond_orders": "Charges, Wiberg's bond orders (both in intrinsic atomic orbitals) and frontier levels are ωB97M-V's in SMD. Atoms are numbered by their lines in that point's own structure, and angles are in degrees.", "free_energies": "A free energy adds to each method's energy the zero-point and thermal terms of a rigid rotor and harmonic oscillator, with Grimme's free-rotor entropy for soft modes, at 1 mol/L. Each state is the lowest arrangement that was found for it, with no symmetry number or entropy of conformers, so values are for one bond. Changes of conformer and of hydrogen bonds, the moves of protons away from an intermediate's centre or within the reactants' and products' complexes, and a metal's uptake of water are all taken to be fast.", "barriers_and_rates": "The barrier is the largest rise in free energy along the path, from the separate reactants, their complex, or any intermediate that is reached before that rise's top. B3LYP-D4, with estimated thermal terms, judges which minima off the path are so reached. But where such a minimum seemed deep enough to raise the barrier, and its way in lay within about 30 kJ/mol of that top, ωB97M-V at 25 °C settles it for all methods. Every method's barrier is along the path that is lowest by ωB97M-V, which needn't be its own lowest. Rates are Eyring's, with no tunnelling or recrossing. The continuum is that of pure water at 25 °C at every temperature, which is a rough stand-in for a hot or concentrated bath, and its own entropy is counted in the energy. Bringing molecules together costs a gas's entropy here, so a barrier from the separate reactants probably grows too fast with temperature, by roughly 15 kJ/mol in 100 K, and these rates give no reliable activation energy."}, "known_errors": "These calculations missed their check against measurements, in every method. On 31 measured rates of molecules in water, ωB97M-V's barriers are 13 kJ/mol (17%) off on average, which is over a hundredfold in rate. It orders 49 of 53 clearly different pairs of molecules' rates rightly, but its differences are about as far off as the measured ones are large. Against 19 etch rates of Si, Ge and their compounds, each taken as one site's barrier, it's 27 kJ/mol (30%) off, and orders only 16 of 21 clear pairs rightly, so it doesn't predict selectivities. Its 22 activation energies are 30 kJ/mol (51%) too low on average. No molecule tested an oxidation, fluoride's attack on Si, or any bond of Si or Ge but Si–O, and nothing tested HfO₂, ZrO₂, a low-k film or any III–V compound but AlN. For four reactions of fluoroborates, ωB97M-V's barriers are 16 kJ/mol (17%) off on average. In our own tests, three new searches in place of the one, with an earlier and less thorough way of following them up, moved 102 barriers by 4 kJ/mol (6%) on average, 13 of them by over 10, and by at most 26. Converging and vibrating the structures again in a triple-zeta basis on every atom moved 21 smaller cases' barriers by 1.2 kJ/mol (1.4%) on average, and by at most 4. The forces leave out the grid's response. Adding it, on a finer grid, moved 34 structures' free energies by 0.3 kJ/mol on average (0.4% of a typical barrier), and by at most 3.", "separate_reactants": {"about": "The zero of every level is the cluster alone at 1 mol/L, and the etchant together with its waters at 1 mol/L, each in the continuum.", "cluster": {"centre": "B2", "centre's_charge": 0.99, "centre's_neighbours": [{"atoms": "B2–O4", "group": "O(Si), which leaves", "length_ang": 1.375, "bond_order": 0.94, "charge": -0.89, "hydrogen_bonds_accepted": 0}, {"atoms": "B2–O1", "group": "OH", "length_ang": 1.367, "bond_order": 1.01, "charge": -0.75, "hydrogen_bonds_accepted": 0, "angle_from_the_leaving_atom": 121}, {"atoms": "B2–O3", "group": "OH", "length_ang": 1.369, "bond_order": 1.0, "charge": -0.75, "hydrogen_bonds_accepted": 0, "angle_from_the_leaving_atom": 119}], "highest_filled_eV": -11.565, "lowest_empty_eV": 0.49}, "etchant_with_its_waters": {"molecules": "C₂H₄O₂ + 3 H₂O", "highest_filled_eV": -10.681}}, "mechanism": "associative: the centre takes a new group, and the bond breaks afterwards", "lowest_path_found": [{"point": "the reactants' complex", "molecules": "BSiH₅O₆ + C₂H₄O₂ + 3 H₂O", "free_energy_at_25_C_kJ_per_mol": {"ωB97M-V": 14.9, "PBE0-D3(BJ)": 12.2, "r²SCAN-D4": 10.1, "LC-ωPBE-D3(BJ)": 17.5, "ωB97M-V in C-PCM": 16.6}, "energy_without_thermal_terms_by_ωB97M-V_kJ_per_mol": -48.5, "centre": "B6", "centre's_charge": 0.96, "centre's_neighbours": [{"atoms": "B6–O5", "group": "O(Si), which leaves", "length_ang": 1.372, "bond_order": 0.95, "charge": -0.87, "hydrogen_bonds_accepted": 0}, {"atoms": "B6–O7", "group": "OH", "length_ang": 1.358, "bond_order": 1.05, "charge": -0.76, "hydrogen_bonds_accepted": 0, "angle_from_the_leaving_atom": 121}, {"atoms": "B6–O8", "group": "OH", "length_ang": 1.38, "bond_order": 0.97, "charge": -0.72, "hydrogen_bonds_accepted": 1, "angle_from_the_leaving_atom": 119}]}, {"point": "saddle 1", "what": "Between the two ends of its descents, B6–O12 forms and H21 moves from O9 to O13.", "unstable_mode_per_cm": "656i", "that_mode_mostly_changes": ["O13–H21", "O9–H21"], "free_energy_at_25_C_kJ_per_mol": {"ωB97M-V": 48.0, "PBE0-D3(BJ)": 48.2, "r²SCAN-D4": 38.7, "LC-ωPBE-D3(BJ)": 45.8, "ωB97M-V in C-PCM": 66.7}, "energy_without_thermal_terms_by_ωB97M-V_kJ_per_mol": -9.0, "centre": "B6", "centre's_charge": 0.89, "centre's_neighbours": [{"atoms": "B6–O5", "group": "O(Si), which leaves", "length_ang": 1.44, "bond_order": 0.8, "charge": -0.9, "hydrogen_bonds_accepted": 0}, {"atoms": "B6–O7", "group": "OH", "length_ang": 1.427, "bond_order": 0.86, "charge": -0.8, "hydrogen_bonds_accepted": 0, "angle_from_the_leaving_atom": 110}, {"atoms": "B6–O8", "group": "OH", "length_ang": 1.433, "bond_order": 0.86, "charge": -0.81, "hydrogen_bonds_accepted": 0, "angle_from_the_leaving_atom": 116}, {"atoms": "B6–O12", "group": "O(C)", "length_ang": 1.657, "bond_order": 0.49, "charge": -0.51, "hydrogen_bonds_accepted": 1, "angle_from_the_leaving_atom": 106}], "other_changing_bonds": [{"atoms": "O9–H21", "length_ang": 1.196, "bond_order": 0.42}, {"atoms": "O13–H21", "length_ang": 1.217, "bond_order": 0.41}]}, {"point": "intermediate 1", "what": "an adduct", "molecules": "BSiC₂H₈O₈⁻ + H₃O⁺ + 2 H₂O", "free_energy_at_25_C_kJ_per_mol": {"ωB97M-V": 47.6, "PBE0-D3(BJ)": 43.3, "r²SCAN-D4": 37.5, "LC-ωPBE-D3(BJ)": 45.9, "ωB97M-V in C-PCM": 50.9}, "energy_without_thermal_terms_by_ωB97M-V_kJ_per_mol": -21.7, "centre": "B6", "centre's_charge": 0.88, "centre's_neighbours": [{"atoms": "B6–O5", "group": "O(Si), which leaves", "length_ang": 1.478, "bond_order": 0.74, "charge": -0.9, "hydrogen_bonds_accepted": 1}, {"atoms": "B6–O7", "group": "OH", "length_ang": 1.473, "bond_order": 0.76, "charge": -0.74, "hydrogen_bonds_accepted": 1, "angle_from_the_leaving_atom": 112}, {"atoms": "B6–O8", "group": "OH", "length_ang": 1.438, "bond_order": 0.85, "charge": -0.78, "hydrogen_bonds_accepted": 1, "angle_from_the_leaving_atom": 109}, {"atoms": "B6–O12", "group": "O(C)", "length_ang": 1.529, "bond_order": 0.66, "charge": -0.55, "hydrogen_bonds_accepted": 0, "angle_from_the_leaving_atom": 107}]}, {"point": "saddle 2", "what": "Between the two ends of its descents, H28 moves from O14 to O5.", "unstable_mode_per_cm": "320i", "that_mode_mostly_changes": ["O14–H28", "O5–H28"], "free_energy_at_25_C_kJ_per_mol": {"ωB97M-V": 52.9, "PBE0-D3(BJ)": 49.0, "r²SCAN-D4": 42.6, "LC-ωPBE-D3(BJ)": 49.5, "ωB97M-V in C-PCM": 56.6}, "energy_without_thermal_terms_by_ωB97M-V_kJ_per_mol": -10.0, "note": "By ωB97M-V, with the thermal terms, it lies under a neighbouring minimum, and so is no barrier from that side.", "centre": "B6", "centre's_charge": 0.88, "centre's_neighbours": [{"atoms": "B6–O5", "group": "OH(Si), which leaves", "length_ang": 1.561, "bond_order": 0.6, "charge": -0.81, "hydrogen_bonds_accepted": 0}, {"atoms": "B6–O7", "group": "OH", "length_ang": 1.435, "bond_order": 0.86, "charge": -0.74, "hydrogen_bonds_accepted": 1, "angle_from_the_leaving_atom": 110}, {"atoms": "B6–O8", "group": "OH", "length_ang": 1.434, "bond_order": 0.85, "charge": -0.74, "hydrogen_bonds_accepted": 1, "angle_from_the_leaving_atom": 109}, {"atoms": "B6–O12", "group": "O(C)", "length_ang": 1.494, "bond_order": 0.7, "charge": -0.55, "hydrogen_bonds_accepted": 0, "angle_from_the_leaving_atom": 106}], "other_changing_bonds": [{"atoms": "O5–H28", "length_ang": 1.145, "bond_order": 0.47}, {"atoms": "O14–H28", "length_ang": 1.281, "bond_order": 0.35}]}, {"point": "intermediate 2", "what": "an adduct", "molecules": "BSiC₂H₉O₈ + 3 H₂O", "free_energy_at_25_C_kJ_per_mol": {"ωB97M-V": 54.7, "PBE0-D3(BJ)": 52.5, "r²SCAN-D4": 46.9, "LC-ωPBE-D3(BJ)": 52.7, "ωB97M-V in C-PCM": 56.9}, "energy_without_thermal_terms_by_ωB97M-V_kJ_per_mol": -11.0, "centre": "B6", "centre's_charge": 0.89, "centre's_neighbours": [{"atoms": "B6–O5", "group": "OH(Si), which leaves", "length_ang": 1.582, "bond_order": 0.57, "charge": -0.79, "hydrogen_bonds_accepted": 0}, {"atoms": "B6–O7", "group": "OH", "length_ang": 1.431, "bond_order": 0.86, "charge": -0.74, "hydrogen_bonds_accepted": 1, "angle_from_the_leaving_atom": 109}, {"atoms": "B6–O8", "group": "OH", "length_ang": 1.429, "bond_order": 0.86, "charge": -0.74, "hydrogen_bonds_accepted": 1, "angle_from_the_leaving_atom": 108}, {"atoms": "B6–O12", "group": "O(C)", "length_ang": 1.488, "bond_order": 0.71, "charge": -0.54, "hydrogen_bonds_accepted": 0, "angle_from_the_leaving_atom": 105}]}, {"point": "saddle 3", "what": "Between the two ends of its descents, B6–O5 breaks.", "unstable_mode_per_cm": "189i", "that_mode_mostly_changes": ["O5–B6"], "free_energy_at_25_C_kJ_per_mol": {"ωB97M-V": 61.1, "PBE0-D3(BJ)": 61.7, "r²SCAN-D4": 57.7, "LC-ωPBE-D3(BJ)": 65.0, "ωB97M-V in C-PCM": 64.3}, "energy_without_thermal_terms_by_ωB97M-V_kJ_per_mol": -6.3, "centre": "B6", "centre's_charge": 0.93, "centre's_neighbours": [{"atoms": "B6–O5", "group": "OH(Si), which leaves", "length_ang": 1.949, "bond_order": 0.3, "charge": -0.84, "hydrogen_bonds_accepted": 0}, {"atoms": "B6–O7", "group": "OH", "length_ang": 1.379, "bond_order": 0.98, "charge": -0.75, "hydrogen_bonds_accepted": 0, "angle_from_the_leaving_atom": 103}, {"atoms": "B6–O8", "group": "OH", "length_ang": 1.39, "bond_order": 0.94, "charge": -0.74, "hydrogen_bonds_accepted": 1, "angle_from_the_leaving_atom": 102}, {"atoms": "B6–O12", "group": "O(C)", "length_ang": 1.451, "bond_order": 0.76, "charge": -0.55, "hydrogen_bonds_accepted": 0, "angle_from_the_leaving_atom": 95}]}, {"point": "the products' complex", "molecules": "BC₂H₅O₄ + SiH₄O₄ + 3 H₂O", "free_energy_at_25_C_kJ_per_mol": {"ωB97M-V": 44.9, "PBE0-D3(BJ)": 42.9, "r²SCAN-D4": 40.2, "LC-ωPBE-D3(BJ)": 49.8, "ωB97M-V in C-PCM": 53.5}, "energy_without_thermal_terms_by_ωB97M-V_kJ_per_mol": -23.2, "centre": "B6", "centre's_charge": 0.96, "centre's_neighbours": [{"atoms": "B6–O5", "group": "OH(Si), which leaves", "length_ang": 3.741, "bond_order": 0, "charge": -0.94, "hydrogen_bonds_accepted": 0}, {"atoms": "B6–O7", "group": "OH", "length_ang": 1.365, "bond_order": 1.02, "charge": -0.72, "hydrogen_bonds_accepted": 1}, {"atoms": "B6–O8", "group": "OH", "length_ang": 1.351, "bond_order": 1.06, "charge": -0.72, "hydrogen_bonds_accepted": 1}, {"atoms": "B6–O12", "group": "O(C)", "length_ang": 1.41, "bond_order": 0.85, "charge": -0.55, "hydrogen_bonds_accepted": 0}]}], "barrier": {"at_25_C_kJ_per_mol": {"ωB97M-V": 61.1, "PBE0-D3(BJ)": 61.7, "r²SCAN-D4": 57.7, "LC-ωPBE-D3(BJ)": 65.0, "ωB97M-V in C-PCM": 66.7}, "range_over_the_methods_kJ_per_mol": 9.0, "that_range_as_percent_of_ωB97M-V's_barrier": 15, "by_ωB97M-V_it_runs": "from the separate reactants to saddle 3", "its_parts_by_ωB97M-V_kJ_per_mol": {"energy_in_a_vacuum": 6.5, "the_continuum": -12.8, "zero_point_energy": 7.9, "thermal_enthalpy": -3.1, "minus_T_times_entropy": 62.5}, "the_same_rise_by_the_structures'_B3LYP-D4_kJ_per_mol": 57.8}, "rates": [{"celsius": 25, "barrier_by_ωB97M-V_kJ_per_mol": 61.1, "log10_of_the_rate_per_second_with_1_mol_per_L_of_etchant": {"ωB97M-V": 2.1, "PBE0-D3(BJ)": 2.0, "r²SCAN-D4": 2.7, "LC-ωPBE-D3(BJ)": 1.4, "ωB97M-V in C-PCM": 1.1}, "log10_of_the_dilute_rate_constant_from_the_separate_reactants_by_ωB97M-V_L_per_mol_s": 2.1}, {"celsius": 80, "barrier_by_ωB97M-V_kJ_per_mol": 72.5, "log10_of_the_rate_per_second_with_1_mol_per_L_of_etchant": {"ωB97M-V": 2.1, "PBE0-D3(BJ)": 2.0, "r²SCAN-D4": 2.6, "LC-ωPBE-D3(BJ)": 1.6, "ωB97M-V in C-PCM": 1.4}}], "net_reaction": {"about": "That bond's reaction with the neutral reagent, between separate molecules in the continuum with no explicit water, each at 1 mol/L but for water, which is pure. Against eight measured equilibria, ωB97M-V's net reactions are 28 kJ/mol (109%) too favourable for the four in which HF replaces a borate's OH, and 6 (47%) off on average for the rest.", "smiles": "CC(=O)O + OB(O)O[Si](O)(O)O >> CC(=O)OB(O)O + O[Si](O)(O)O", "free_energy_at_25_C_kJ_per_mol": {"ωB97M-V": 19.8, "PBE0-D3(BJ)": 19.5, "r²SCAN-D4": 19.2, "LC-ωPBE-D3(BJ)": 21.3, "CCSD(T)": 19.2, "ωB97M-V in C-PCM": 19.8}, "energy_without_thermal_terms_by_ωB97M-V_kJ_per_mol": 22.1}, "other_saddles_or_held_points": {"about": "These are the structures' own B3LYP-D4 energies, with no thermal terms, above the reactants' complex. None is on the paths above.", "list": [{"between": ["the products' complex", "intermediate 1"], "is_a_saddle": true, "energy_kJ_per_mol": 60.2, "changing_bonds_ang": ["O–B 1.95", "O–H 1.03", "O–H 1.53"]}]}, "starts_in_the_search": 8696, "series": ["B–OSi(OH)₃, with OH or F on the centre, in which what changes is the number of F groups on the centre", "B(OH)₂ bound to a bridge, in which what changes is the group that leaves", "B(OH)₂–OSi(OH)₃ with each etchant"], "structures_ang": {"the separate cluster": ["O 2.422 1.452 0.560", "B 1.533 0.458 0.258", "O 1.956 -0.838 0.142", "O 0.203 0.745 0.060", "Si -1.135 -0.137 -0.262", "O -1.400 -1.011 1.094", "O -0.992 -1.056 -1.603", "O -2.360 0.864 -0.652", "H 2.009 2.328 0.617", "H 2.907 -0.954 0.293", "H -2.158 -1.614 1.121", "H -0.351 -1.783 -1.606", "H -2.633 1.546 -0.021"], "the reactants' complex": ["O -1.647 -2.914 1.130", "Si -0.982 -1.870 0.085", "O -1.676 -2.173 -1.348", "O 0.668 -2.004 -0.006", "O -1.187 -0.310 0.509", "B -0.875 0.630 1.459", "O -0.937 1.958 1.183", "O -0.504 0.206 2.719", "O 2.194 0.171 -0.053", "C 1.854 1.124 -0.897", "C 2.516 2.441 -0.633", "O 1.033 0.951 -1.800", "O -0.284 -0.975 -3.290", "O -1.144 -2.320 3.694", "O -1.273 2.529 -1.443", "H -1.469 -2.782 2.102", "H -1.237 -1.749 -2.137", "H 1.062 -2.840 -0.301", "H -1.136 2.160 0.232", "H -0.300 0.933 3.326", "H 1.644 -0.660 -0.165", "H 2.469 3.079 -1.523", "H 1.966 2.932 0.188", "H 3.554 2.299 -0.303", "H -0.802 -0.450 -3.918", "H 0.229 -0.316 -2.769", "H -0.354 -2.759 4.047", "H -0.862 -1.397 3.506", "H -2.032 2.072 -1.837", "H -0.489 2.033 -1.758"], "saddle 1": ["O 1.965 -0.413 3.098", "Si 1.313 -0.377 1.592", "O -0.306 -0.661 1.619", "O 2.000 -1.627 0.778", "O 1.650 1.081 1.027", "B 1.496 2.012 -0.060", "O 1.438 3.347 0.443", "O 2.422 1.869 -1.144", "O 0.475 -0.229 -1.523", "C -0.374 0.684 -1.271", "C -1.813 0.519 -1.645", "O -0.023 1.745 -0.666", "O -0.382 -2.424 -2.024", "O -1.820 1.567 1.680", "O -1.346 -2.846 0.348", "H 1.851 -1.220 3.622", "H -0.907 0.126 1.711", "H 1.703 -1.767 -0.134", "H 1.505 3.996 -0.270", "H 2.410 0.967 -1.496", "H 0.049 -1.300 -1.844", "H -1.896 0.119 -2.665", "H -2.353 1.467 -1.550", "H -2.257 -0.222 -0.959", "H -0.785 -2.675 -1.123", "H 0.358 -3.033 -2.183", "H -1.670 2.122 2.462", "H -1.360 2.027 0.955", "H -1.029 -2.049 0.843", "H -2.314 -2.803 0.378"], "intermediate 1": ["O -2.278 2.586 0.281", "Si -0.905 2.022 0.959", "O -1.235 1.263 2.395", "O 0.016 3.356 1.165", "O -0.189 0.893 0.051", "B 1.203 0.399 0.128", "O 1.269 -0.958 0.697", "O 1.978 1.330 0.902", "O 1.036 -1.661 -1.917", "C 1.600 -0.588 -2.173", "C 2.185 -0.286 -3.525", "O 1.745 0.377 -1.301", "O -2.243 -2.498 1.129", "O -0.461 -1.266 2.475", "O -1.700 -1.125 -1.129", "H -3.058 2.011 0.248", "H -1.650 1.747 3.126", "H 0.965 3.135 1.227", "H 1.067 -1.599 -0.014", "H 2.860 0.991 1.106", "H -0.944 -1.578 -1.545", "H 2.079 -1.145 -4.197", "H 1.670 0.589 -3.952", "H 3.247 -0.019 -3.415", "H -1.217 -1.787 1.998", "H -3.153 -2.314 1.409", "H 0.310 -1.173 1.751", "H -0.805 -0.331 2.589", "H -1.265 -0.342 -0.723", "H -2.127 -2.030 0.256"], "saddle 2": ["O 0.005 3.055 1.335", "Si 0.805 2.127 0.281", "O 2.215 1.562 0.859", "O 1.105 3.004 -1.061", "O -0.098 0.800 -0.194", "B -0.510 -0.467 0.620", "O -0.094 -0.331 1.987", "O -1.926 -0.660 0.498", "O 2.258 -1.097 0.263", "C 1.395 -1.835 -0.223", "C 1.733 -3.065 -1.015", "O 0.106 -1.623 -0.100", "O -2.801 -0.951 -2.059", "O -0.737 0.599 -2.525", "O -1.083 1.766 3.407", "H -0.394 2.652 2.157", "H 2.366 0.602 0.685", "H 0.424 3.604 -1.400", "H 0.856 -0.449 2.126", "H -2.425 0.015 0.980", "H -2.566 -0.937 -1.096", "H 2.816 -3.229 -1.037", "H 1.224 -3.937 -0.578", "H 1.351 -2.944 -2.041", "H -2.718 -1.878 -2.331", "H -0.617 1.874 4.250", "H -0.033 0.157 -3.028", "H -0.377 0.714 -1.301", "H -0.764 0.907 3.037", "H -1.518 -0.037 -2.500"], "intermediate 2": ["O 2.630 -0.639 0.866", "Si 1.444 -1.686 0.509", "O 1.002 -2.613 1.755", "O 1.927 -2.641 -0.719", "O 0.152 -0.774 -0.065", "B -0.575 0.470 0.589", "O -0.053 0.682 1.904", "O -1.983 0.225 0.585", "O 1.872 1.752 -0.178", "C 0.803 2.121 -0.670", "C 0.714 3.229 -1.679", "O -0.360 1.591 -0.365", "O -3.053 -0.063 -1.908", "O -0.700 -1.230 -2.335", "O -0.286 -1.345 3.715", "H 2.484 0.274 0.517", "H 0.552 -2.205 2.547", "H 1.462 -3.473 -0.894", "H 0.815 1.110 1.928", "H -2.238 -0.450 1.231", "H -2.789 0.050 -0.960", "H 1.704 3.654 -1.878", "H 0.280 2.832 -2.610", "H 0.033 4.010 -1.308", "H -3.815 -0.662 -1.895", "H 0.238 -1.178 4.513", "H -0.190 -0.741 -3.001", "H -0.201 -0.977 -1.069", "H -0.256 -0.503 3.199", "H -1.612 -0.818 -2.325"], "saddle 3": ["O 1.961 -0.283 2.034", "Si 2.233 0.858 0.913", "O 3.396 0.495 -0.175", "O 2.694 2.148 1.806", "O 0.876 1.133 0.013", "B 0.633 0.975 -1.914", "O 0.775 2.275 -2.351", "O 1.654 0.102 -2.272", "O -0.232 -1.622 -1.311", "C -1.070 -0.738 -1.484", "C -2.542 -0.937 -1.311", "O -0.734 0.494 -1.841", "O 0.278 -2.280 1.343", "O -1.359 1.520 1.249", "O -1.849 -0.877 2.408", "H 1.396 -1.061 1.790", "H 3.046 0.294 -1.071", "H 3.043 2.925 1.344", "H 0.016 2.836 -2.135", "H 1.383 -0.813 -2.070", "H 0.119 -2.240 0.376", "H -2.764 -1.979 -1.056", "H -2.899 -0.267 -0.514", "H -3.062 -0.650 -2.238", "H 0.487 -3.205 1.547", "H -1.139 -1.465 2.059", "H -1.599 0.647 1.661", "H -0.007 1.304 0.493", "H -2.679 -1.284 2.115", "H -2.052 1.691 0.593"], "the products' complex": ["O -0.508 -2.312 3.589", "Si -0.388 -1.596 2.121", "O -0.319 -2.776 0.994", "O -1.777 -0.720 2.011", "O 0.895 -0.596 2.038", "B -0.885 1.177 -0.734", "O -1.398 1.557 0.473", "O -1.413 0.176 -1.473", "O 0.685 3.232 0.383", "C 0.981 2.763 -0.705", "C 2.163 3.173 -1.522", "O 0.254 1.793 -1.292", "O -3.378 -1.138 -0.253", "O 2.413 -0.666 -0.170", "O 0.385 -1.956 -1.512", "H 0.151 -2.980 3.828", "H -0.084 -2.541 0.062", "H -1.687 0.176 1.617", "H -0.859 2.281 0.857", "H -2.193 -0.290 -1.051", "H -2.946 -1.185 0.628", "H 2.711 3.983 -1.027", "H 2.819 2.299 -1.663", "H 1.824 3.490 -2.520", "H -3.437 -2.056 -0.558", "H -0.262 -1.249 -1.724", "H 1.477 -0.595 1.229", "H 1.788 -1.116 -0.785", "H 2.562 0.210 -0.557", "H 0.425 -2.538 -2.285"]}, "run_times": ["search by a learned potential (OrbMol-v2) plus a model of solvation (30 atoms): 977 s on 32 vCPUs (AMD EPYC).", "convergence of saddles, with the descents to their ends, by B3LYP-D4 in C-PCM water, in PySCF, 5 runs (30 atoms): 695 to 1,111 s each on 16 vCPUs (AMD EPYC).", "relaxation of the lowest candidates by B3LYP-D4 in C-PCM water, in PySCF, 4 runs (30 atoms): 439 to 777 s each on 16 vCPUs (AMD EPYC, Intel Xeon).", "vibrations by B3LYP-D4 in C-PCM water, in PySCF, 7 runs (30 atoms): 710 to 1,151 s each on 32 vCPUs (AMD EPYC, Intel Xeon).", "def2-TZVPD single points in PySCF, in four functionals in SMD water, and in ωB97M-V also in C-PCM and a vacuum, 10 runs (30 atoms): 670 to 960 s each on 8 vCPUs (AMD EPYC).", "search by a learned potential (OrbMol-v2) plus a model of solvation, 3 runs (12 to 17 atoms): 98 to 685 s each on 16 vCPUs (AMD EPYC).", "relaxation of the lowest candidates by B3LYP-D4 in C-PCM water, in PySCF, 5 runs (8 to 17 atoms): 30 to 272 s each on 4 vCPUs (AMD EPYC).", "vibrations by B3LYP-D4 in C-PCM water, in PySCF, 2 runs (13 to 17 atoms): 131 to 165 s each on 16 vCPUs (AMD EPYC).", "search by a learned potential (OrbMol-v2) plus a model of solvation, 2 runs (8 to 9 atoms): 22 to 208 s each on 4 vCPUs (AMD EPYC).", "vibrations by B3LYP-D4 in C-PCM water, in PySCF, 3 runs (8 to 12 atoms): 50 to 146 s each on 4 vCPUs (AMD EPYC).", "def2-TZVPD single points in PySCF, in four functionals in SMD water, and in ωB97M-V also in C-PCM and a vacuum, 5 runs (8 to 17 atoms): 44 to 234 s each on 4 vCPUs (AMD EPYC, Intel Xeon)."]}